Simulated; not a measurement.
{"formula": "Sc5Ni4In", "space_group": "P4/mmm", "property": "electric field gradients and quadrupole couplings", "method": {"name": "r²SCAN", "program": "our DFT code", "known_error": "In our tests on 74 crystals, 83 quadrupole couplings of various elements lay typically 10% from the measured ones, and within 25% four times in five, though small ones can be far off."}, "notes": ["The gradients are for atoms at rest. Vzz is the tensor's principal value of largest size. A coupling is the size of eQVzz/h, for the isotope's tabulated quadrupole moment Q (Stone, IAEA, INDC(NDS)-0833, 2021). A site's number counts its element's sites in the structure's order.", "Spin–orbit coupling is left out, which can move the gradients at and beside In. In our tests it moved some heavy elements' by next to nothing, and Bi's in Bi₂Se₃ by over half."], "caution": "Some of these results are doubtful; see the notes after them.", "values": {"sites": {"Sc1": {"Vzz_1e21_V_per_m2": 0.32, "asymmetry": 0.0, "isotope": "45Sc", "quadrupole_coupling_size_MHz": 1.68, "highest_NQR_line_MHz": 0.361}, "Sc2": {"Vzz_1e21_V_per_m2": -0.11, "asymmetry": 0.0, "isotope": "45Sc", "quadrupole_coupling_size_MHz": 0.612, "highest_NQR_line_MHz": 0.131}, "Sc3": {"Vzz_1e21_V_per_m2": -0.03}, "Ni1": {"Vzz_1e21_V_per_m2": null}, "Ni2": {"Vzz_1e21_V_per_m2": 0.49, "asymmetry": 0.0, "isotope": "61Ni", "quadrupole_coupling_size_MHz": 1.92, "highest_NQR_line_MHz": 0.962}, "In": {"Vzz_1e21_V_per_m2": -10.1, "asymmetry": 0.0, "Vzz_axis": "along c", "isotope": "115In", "quadrupole_coupling_size_MHz": 189, "highest_NQR_line_MHz": 31.5}}}, "structure": {"cell": {"a": 3.156, "c": 17.006}, "sites": [["Sc", "1a", 0, 0, 0], ["Sc", "2g", 0, 0, 0.1843], ["Sc", "2g", 0, 0, 0.3677], ["Ni", "2h", 0.5, 0.5, 0.0911], ["Ni", "2h", 0.5, 0.5, 0.276], ["In", "1d", 0.5, 0.5, 0.5]], "relaxed_in": "r²SCAN", "starting_structure": "a calculated one from the Alexandria database"}, "ground_state": {"method": "r²SCAN", "program": "our DFT code", "energy_above_hull_meV_per_atom": 13, "magnetic_order": "none"}, "notes_on_the_results": {"notes": ["In 10²¹ V/m², Vzz comes out as +0.02 (asymmetry 0.00) at Ni1. That isn't given as a value, since it changes much with the k-points.", "By Löwdin's projections, In's p orbital along the axis of Vzz holds 1.06 electrons, and the two across it 0.78 each on average. These counts move charge from anions to cations, so they compare only between sites with like neighbours, and to about 0.03 electron. In our tests such counts followed large changes of a gradient, but not always those of about 10%.", "The gradient at Ni2 is less sure than the known error says. In our repeats of gradients over 0.3 × 10²¹ V/m² that passed our other checks, our DFT code's and VASP's sizes differed by over a quarter at 17 of 48 sites of Ni and 12 of 44 of Ir, against 4% of all others.", "At Sc1, Sc2, Sc3 and Ni2, a coarser mesh of k-points may change the gradient by up to a quarter, or by 0.04 × 10²¹ V/m² where it is small.", "At Sc3 the asymmetry comes out as 0.00, and 45Sc's coupling and highest NQR line as 0.173 and 0.037 MHz. Only Vzz is given as a value, and it shows only that the gradient is near zero, since in a metal so small a one may be mostly the k-mesh's noise."]}, "run_times": {"this_property": ["Our DFT code, r²SCAN single point with electric field gradients, 2 runs (10 atoms): 12 s (1,176 k-points) and 20 s (2,352 k-points) on 16 vCPUs (AMD EPYC).", "Our DFT code, r²SCAN single point (10 atoms, 484 k-points): 29 s on 4 vCPUs (AMD EPYC).", "Together these used 10 vCPU-minutes."]}}